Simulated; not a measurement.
{"formula": "VCrAlC", "space_group": "P6_3mc", "property": "plasma frequency and Fermi velocity", "method": {"name": "r²SCAN", "program": "The DFT code and BoltzTraP2 26.3.1", "known_error": "In our tests on 28 metals, its plasma frequencies missed the measured ones by 13% in the median and were mostly too high, most of all in the magnets Fe and FeSn, at 1.7 and 2.6 times the measured."}, "notes": ["BoltzTraP2 interpolated the bands from 252 irreducible k-points. The sums over the Fermi surface are at 300 K, without spin–orbit coupling, averaged over magnetic domains. The plasma frequency is Drude's, unscreened. All electrons are taken to have one mean free path λ, which isn't calculated. Correlations that make electrons heavier are left out.", "These are the figures of the magnetic order that is given, and can change much with that order.", "The remaining notes are on the crystal's structure and ground state.", "r²SCAN puts the magnetic metals Cr, Fe and Co too low in energy beside many of their compounds, so one that has been made can seem unstable, most of all where that element is among its competing phases.", "r²SCAN can give a metal moments that are too large, or that the real one lacks, and can choose the wrong order."], "caution": "The crystal's structure or ground state is in some doubt; see the notes after the results.", "values": {"plasma_frequency_eV": 2.07, "rms_fermi_velocity_1e5_m_per_s": 1.91, "resistivity_times_mean_free_path_1e-16_ohm_m2": 24.0, "lowest_plasma_frequency_eV": 1.58, "highest_plasma_frequency_eV": 2.27, "resistivity_times_mean_free_path_along_best_axis_1e-16_ohm_m2": 21.0, "resistivity_times_mean_free_path_along_worst_axis_1e-16_ohm_m2": 34.0}, "structure": {"cell": {"a": 2.877, "c": 13.017}, "sites": [["V", "2b", "1/3", "2/3", 0], ["Cr", "2b", "1/3", "2/3", 0.33], ["Al", "2b", "1/3", "2/3", 0.6659], ["C", "2a", 0, 0, 0.4133]], "relaxed_in": "r²SCAN", "starting_structure": "a calculated one from the Open Quantum Materials Database"}, "ground_state": {"method": "r²SCAN", "program": "dft", "energy_above_hull_meV_per_atom": 74, "magnetic_order": "antiferromagnetic"}, "notes_on_the_results": {"notes": ["The plasma frequency is 2.27 eV in the ab plane and 1.58 along c, with a root mean square of 2.07. On their own k-mesh, these sums have 0.52 states per eV and atom at the Fermi level.", "The resistivity times λ is 21.0 × 10⁻¹⁶ Ω m² in the ab plane and 34.0 along c, with a harmonic mean of 24.0.", "The remaining notes are on the crystal's structure and ground state.", "A non-collinear magnetic order, of which none was calculated, is likely to be lower.", "In its magnetic order, a distortion strains the crystal by up to 0.2% and shifts atoms by up to 0.01 Å, which is averaged out in the structure that is given."]}, "run_times": {"this_property": ["r²SCAN single point with band energies, 5 runs (32 atoms, 400 k-points, spin-polarised): from 2.0 min (bands at 46 k-points) to 5.0 min (bands at 320 k-points) on 16 vCPUs (AMD EPYC), summing to 16 min.", "BoltzTraP2, band interpolation and Boltzmann transport, 3 runs (32 atoms, 28 bands): from 5 s (46 irreducible k-points) to 5 s (252 irreducible k-points) on 4 vCPUs (AMD EPYC), summing to 15 s.", "Together these used 4.4 vCPU-hours."]}}